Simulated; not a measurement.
{"step": "cyclo[CCHCH2CHCHCHCH2CH]* → cyclo[CCCH2CHCHCHCH2CH]* + H*", "face": "Rh(111)", "about": "Part of a network of reactions for the thermal atomic layer deposition of Rh on itself. The slab was cut from the crystal at rev-vdW-DF2's lattice (a = 3.811 Å), and is 6.6 Å thick, with its lowest 50% of atoms held. In rev-vdW-DF2's tests of this slab with Cl, CO and an adatom, a finer k-mesh than the energies' moved an energy of adsorption by up to 0.01 eV (0.6%), a wider cell (where the site was the same) by 0.04 eV (2.1%), and more held layers by 0.06 eV (3.0%), where the percentages are of those energies' mean size. The clean slab has no moment in rev-vdW-DF2, but r²SCAN+rVV10 has a magnetic state that is 3 meV an atom lower, which isn't used.", "method": "Plane-wave PAW DFT in our DFT code. rev-vdW-DF2 made the structures and vibrations, from starts that learned potentials proposed, and r²SCAN+rVV10, optB88-vdW and RPBE are single points on those structures. optB88-vdW is close kin to rev-vdW-DF2, so their agreement shows little, and RPBE has no dispersion, so it binds large fragments too weakly. A star marks what is adsorbed. Each fragment is alone in its cell on a clean face, where a film that grows is crowded and rough. Energies are electronic, with no zero-point energy unless they say so. The slab is Rh64, with its lowest 32 atoms held, in a cell of 1.01 nm² by 22.5 Å, with a dipole correction. Its k-mesh is 2×2 shifted for structures and 3×3 shifted for energies, which are extrapolated from a Gaussian smearing of 0.2 eV. Each energy had a search for lower electronic states. rev-vdW-DF2's also tested for a magnet, and the other methods have spin only where it found one. Wavenumbers are with the slab held still, so by the reduced mass the stretch of a bond to one of its atoms is too low, by up to about half where that atom is much the lighter. Reactants and products are each at their lowest found, and apart, from runs that aren't among those timed here. Atoms count as bonded within 1.22 times the sum of their covalent radii plus 0.1 Å, and hollows of different stacking aren't told apart.", "search": "The learned potential PET-MAD began 18 scans and 40 guesses with the bonds half made, and refined the lowest, which it also tried at 24 other places. Another learned potential climbed from 32 copies of the lowest tops. DFT tried 2 of the lowest paths, and a lower one may exist. Moves between sites and conformers are taken to be faster than the step. One calculator jumped between all these structures, which is the likely cause of any warning on its trajectory's energy.", "known_errors": ["Against 15 barriers of small molecules on Ru, Rh, Ir and NiAl, derived from measurements (three are those of functionals that match molecular beams, one of them RPBE), the mean absolute error was 0.41 eV (46% of the mean size) in rev-vdW-DF2, 0.50 (55%) in r²SCAN+rVV10, 0.35 (39%) in optB88-vdW and 0.16 (18%) in RPBE. On average rev-vdW-DF2 put the 7 from the gas 0.56 eV (77%) too low, the 5 splittings on the surface 0.29 eV (31%) too low and the 3 recombinations 0.28 eV (22%) too high. In rev-vdW-DF2, 29 differences between them of over 0.2 eV (0.87 on average) were 58% off, and 86% had the right sign. So rev-vdW-DF2 missed our pass mark (0.2 eV and 25%, with differences under 50% off and 85% right in sign). RPBE met it. Trends between faces are barely tested. No measured case had a halogen, a precursor or a large ligand, or was on Mo or a silicide.", "A random 162 steps were searched again on PET-MAD alone, about three times as hard and from another seed. In rev-vdW-DF2 its top was over 0.1 eV lower (about 14% of a typical barrier) in 24, and that much higher in 11. Only 10 of the lower ones were converged saddles that lead to the products, and those were at most 0.5 eV lower.", "As a test of the program alone, VASP made r²SCAN+rVV10 single points on the same structures for 1099 steps of smaller fragments without spin. Its barriers differed from our DFT code's by a mean 0.004 eV (0.6% of their mean size), and by at most 0.03."], "outcome": "The top is a saddle that was converged on DFT's forces, with a negative curvature along its mode. DFT relaxations from its two sides gave the structures before and after it. Those could stop at 0.05 eV/Å, so either may be a shelf and no true minimum.", "top_above_the_reactants_eV": {"rev-vdW-DF2": 0.45, "r²SCAN+rVV10": 0.46, "optB88-vdW": 0.51, "RPBE": 0.5, "range": "0.06 eV, 12% of their mean size (0.06 eV without RPBE)"}, "reaction_energy_eV": {"rev-vdW-DF2": -0.12, "r²SCAN+rVV10": -0.14, "optB88-vdW": -0.06, "RPBE": -0.08, "range": "0.08 eV, of values near zero (0.08 eV without RPBE)", "signs": "agree"}, "rates": {"about": "By transition-state theory, at kT/h over the highest in free energy of the top and the two sides, with no tunnelling, diffusion or count of equivalent paths. Where two fragments meet, a constant is per site, and is to be multiplied by both coverages. The adsorbate's atoms vibrate harmonically on a rigid slab, with imaginary modes and those under 50 cm⁻¹ raised to that, which understates the entropy of what is loosely bound.", "°C": [200, 300, 400], "forward": {"rev-vdW-DF2_zero_point_change_to_the_top_eV": -0.13, "rev-vdW-DF2_prefactor_over_the_top_at_300_°C_per_s": "6.5e+12", "log10_rate_constant_per_s": {"rev-vdW-DF2": [9.4, 10.1, 10.5], "r²SCAN+rVV10": [9.3, 10.0, 10.4], "optB88-vdW": [8.8, 9.5, 10.1], "RPBE": [8.9, 9.6, 10.1], "range": [0.6, 0.6, 0.4], "range_without_RPBE": [0.6, 0.6, 0.4]}}, "backward": {"rev-vdW-DF2_zero_point_change_to_the_top_eV": 0.0, "rev-vdW-DF2_prefactor_over_the_top_at_300_°C_per_s": "9.4e+12", "log10_rate_constant_per_s": {"rev-vdW-DF2": [6.9, 8.0, 8.8], "r²SCAN+rVV10": [6.6, 7.7, 8.5], "optB88-vdW": [6.9, 8.0, 8.8], "RPBE": [6.8, 7.9, 8.7], "range": [0.3, 0.3, 0.3], "range_without_RPBE": [0.3, 0.3, 0.3]}}}, "in_rev-vdW-DF2": {"apart": {"cyclo[CCHCH2CHCHCHCH2CH]*": "C to 3 Rh; C to 1 Rh (×5)", "cyclo[CCCH2CHCHCHCH2CH]*": "C to 2 Rh (×2); C to 1 Rh (×4)", "H*": "H to 3 Rh"}, "along_the_path": {"before": {"eV_against_the_top_on_the_structures_mesh": -0.41, "parting_C16–H17_Å": 1.11, "bonded": "C to 2 Rh; C to 1 Rh (×5)"}, "top": {"eV_against_the_top_on_the_structures_mesh": 0.0, "parting_C16–H17_Å": 1.57, "bonded": "C to 2 Rh (×2); C to 1 Rh (×4); H to 1 Rh"}, "after": {"eV_against_the_top_on_the_structures_mesh": -0.61, "parting_C16–H17_Å": 3.09, "bonded": "C to 2 Rh (×2); C to 1 Rh (×4); H to 3 Rh"}}, "at_the_top": {"bonds_to_the_slab_Å": {"C1–Rh(s)": [2.02, 2.15], "C2–Rh(s)": [2.14], "C7–Rh(s)": [2.12], "C9–Rh(s)": [2.23], "C11–Rh(s)": [2.23], "C16–Rh(s)": [2.08, 2.14], "H17–Rh(s)": [1.62]}, "own_bonds_Å": {"C1–C2": 1.46, "C2–C4": 1.53, "C4–C7": 1.53, "C7–C9": 1.47, "C9–C11": 1.43, "C11–C13": 1.54, "C1–C16": 1.42, "C13–C16": 1.53}, "bader_charge_e": -0.39, "bader_charges_e": {"C1": -0.2, "C2": -0.06, "C4": 0.05, "C7": -0.08, "C9": -0.09, "C11": -0.09, "C13": 0.05, "C16": -0.18}, "work_function_eV": {"clean": 5.43, "with_it": 4.33}, "d_band_centre_of_the_bonded_atoms_when_clean_eV": -1.77, "largest_move_of_a_slab_atom_Å": 0.25, "wavenumbers_cm-1": "815i 116 164 172 234 245 302 327 366 390 391 443 523 549 570 589 643 692 740 765 804 820 837 871 908 938 970 992 1048 1106 1163 1201 1224 1232 1263 1311 1328 1349 1364 1388 1409 1420 1855 2845 2876 2946 2949 2958 2969 2992 3021", "structure_Å": "C1 0.00 0.00 1.58; C2 1.23 -0.59 2.09; H3 1.08 -1.58 2.54; C4 2.26 0.24 2.86; H5 1.80 0.57 3.82; H6 3.06 -0.46 3.14; C7 2.94 1.43 2.19; H8 4.00 1.46 2.49; C9 2.39 2.80 2.24; H10 3.14 3.56 2.50; C11 1.04 3.25 2.30; H12 0.93 4.27 2.68; C13 -0.21 2.41 2.64; H14 -0.08 1.99 3.66; H15 -1.06 3.11 2.70; C16 -0.60 1.28 1.68; H17 -2.16 1.19 1.84; Rh(s) -0.85 -1.08 0.09; Rh(s) 0.53 1.27 -0.07; Rh(s) 1.89 -1.09 0.12; Rh(s) 3.22 1.26 0.09; Rh(s) 1.81 3.57 0.23; Rh(s) -2.16 1.31 0.22"}}, "run_times": ["a search for a fragment's poses with the learned potential PET-MAD (81 atoms): 401 s on 16 vCPUs (AMD EPYC).", "a search for a step's saddles with the learned potential PET-MAD (81 atoms): 616 s on 16 vCPUs (AMD EPYC).", "rev-vdW-DF2 search for a saddle and its ends in our DFT code, with the learned potential PET-MAD choosing the steps (81 atoms): 458 s on 16 vCPUs (AMD EPYC).", "rev-vdW-DF2 relaxation of a slab in our DFT code (64 atoms): 27 s on 16 vCPUs (AMD EPYC).", "rev-vdW-DF2 single point on a slab in our DFT code, with a search for lower electronic states, 3 runs (64 to 81 atoms): 21 to 254 s each on 16 vCPUs (AMD EPYC).", "r²SCAN+rVV10 single point on a slab in our DFT code, with a search for lower electronic states, 2 runs (64 to 81 atoms): 103 to 166 s each on 16 vCPUs (AMD EPYC).", "optB88-vdW single point on a slab in our DFT code, with a search for lower electronic states, 2 runs (64 to 81 atoms): 41 to 43 s each on 16 vCPUs (AMD EPYC).", "RPBE single point on a slab in our DFT code, with a search for lower electronic states, 2 runs (64 to 81 atoms): 26 to 40 s each on 16 vCPUs (AMD EPYC).", "searches for saddles and their ends with a learned potential, and not DFT (81 atoms): 13 s on one shared H100.", "rev-vdW-DF2 force constants of an adsorbate by finite differences in our DFT code, 3 runs (81 atoms): 360 to 457 s each on 16 vCPUs (AMD EPYC)."]}